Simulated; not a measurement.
{"formula": "FeGe", "space_group": "P6/mmm", "property": "phonon spectrum", "method": {"name": "harmonic phonons by finite displacements in r²SCAN", "program": "The DFT code for the forces and phonopy 4.13 for the interpolation, with our own scripts for the force constants and sums", "known_error": "In our tests on crystals that r²SCAN makes magnetic metals, the highest optical frequency at Γ, without any longitudinal shift, was typically 4% from the measured one and at worst 19% (12 crystals), but it gave a stable ferromagnet (hcp Co) a large imaginary mode in two programs."}, "notes": ["The force constants are from frozen waves at 12 distinct wavevectors, on a superlattice that is at least 16 Å across.", "The electrons are smeared by 0.15 eV, which weakens any anomaly that comes from the Fermi surface.", "The sums over the modes are given whether or not the crystal survives to each temperature, and leave out anharmonicity, thermal expansion, the electrons' part and the spins' part.", "The k-points can move a metal's low modes far: in our tests a denser mesh raised one by half in one metal, and made a large imaginary one real in another.", "An instability that the Fermi surface causes between the calculated wavevectors could be missed, as could a weak one to a uniform strain.", "The Debye temperature is that of a Debye spectrum with the same mean frequency, and can lie far from the usual one, which rests on the sound waves.", "The dispersion's lines are in the reciprocal axes of the conventional cell, and run from Γ up to the wave that doubles the primitive cell. A point with * is interpolated, which is least sure for the lowest branches, and can make a real mode imaginary.", "The remaining notes are on the crystal's structure and ground state.", "r²SCAN puts the magnetic metals Cr, Fe and Co too low in energy beside many of their compounds, so one that has been made can seem unstable, most of all where that element is among its competing phases.", "r²SCAN can give a metal moments that are too large, or that the real one lacks, and can choose the wrong order."], "caution": "The crystal's structure or ground state is in some doubt; see the notes after the results.", "structure": {"cell": {"a": 4.986, "c": 4.087}, "sites": [["Fe", "3f", 0.5, 0, 0], ["Ge", "1a", 0, 0, 0], ["Ge", "2d", "1/3", "2/3", 0.5]], "relaxed_in": "r²SCAN", "starting_structure": "a calculated one from the Materials Project"}, "values": {"has_imaginary_modes": false, "highest_frequency_cm-1": 326, "optical_frequencies_at_gamma_cm-1": [131, 135, 135, 170, 170, 195, 195, 213, 213, 218, 234, 284, 284, 299, 304], "frequencies_at_zone_boundary_cm-1": {"L": [70, 106, 120, 126, 129, 136, 161, 188, 189, 197, 214, 223, 229, 242, 263, 267, 271, 299], "M": [85, 92, 109, 128, 130, 131, 141, 161, 174, 191, 204, 230, 231, 251, 266, 271, 272, 288], "A": [91, 91, 96, 109, 109, 142, 142, 185, 185, 206, 220, 232, 236, 264, 264, 284, 284, 326]}, "dispersion_cm-1": {"(ζ, 0, 0)": {"ζ = 0": [0, 0, 0, 131, 135, 135, 170, 170, 195, 195, 213, 213, 218, 234, 284, 284, 299, 304], "ζ = 1/8*": [25, 31, 52, 128, 135, 137, 164, 166, 192, 196, 199, 212, 231, 235, 279, 284, 298, 304], "ζ = 1/4": [50, 57, 97, 122, 134, 145, 154, 161, 167, 194, 207, 209, 223, 251, 267, 283, 294, 299], "ζ = 3/8*": [75, 77, 115, 122, 132, 143, 143, 160, 174, 182, 206, 221, 224, 253, 262, 277, 287, 290], "ζ = 1/2": [85, 92, 109, 128, 130, 131, 141, 161, 174, 191, 204, 230, 231, 251, 266, 271, 272, 288]}, "(ζ, ζ, 0)": {"ζ = 0": [0, 0, 0, 131, 135, 135, 170, 170, 195, 195, 213, 213, 218, 234, 284, 284, 299, 304], "ζ = 1/6*": [58, 66, 106, 120, 133, 152, 153, 159, 159, 198, 201, 207, 224, 256, 269, 277, 292, 297], "ζ = 1/4": [86, 88, 114, 121, 127, 132, 152, 156, 174, 201, 202, 202, 244, 257, 262, 269, 284, 285], "ζ = 1/3*": [98, 110, 110, 111, 122, 122, 152, 165, 165, 199, 205, 229, 229, 255, 270, 270, 278, 278], "ζ = 1/2": [85, 92, 109, 128, 130, 131, 141, 161, 174, 191, 204, 230, 231, 251, 266, 271, 272, 288]}, "(0, 0, ζ)": {"ζ = 0": [0, 0, 0, 131, 135, 135, 170, 170, 195, 195, 213, 213, 218, 234, 284, 284, 299, 304], "ζ = 1/8*": [27, 27, 60, 131, 133, 133, 164, 164, 194, 194, 221, 225, 225, 234, 285, 285, 296, 306], "ζ = 1/4": [53, 53, 95, 128, 128, 146, 153, 153, 190, 190, 222, 234, 245, 245, 284, 285, 285, 313], "ζ = 3/8*": [77, 77, 97, 118, 118, 145, 145, 186, 187, 187, 213, 236, 259, 259, 261, 285, 285, 323], "ζ = 1/2": [91, 91, 96, 109, 109, 142, 142, 185, 185, 206, 220, 232, 236, 264, 264, 284, 284, 326]}}, "density_of_states": {"bin_width_cm-1": 20, "percent_of_modes": [0, 0, 1, 4, 5, 7, 13, 9, 6, 10, 8, 8, 10, 9, 8, 3, 0]}, "mean_frequency_cm-1": 189, "mean_frequency_by_element_cm-1": {"Fe": 219, "Ge": 159}, "debye_temperature_of_the_mean_frequency_K": 362, "widest_gap_cm-1": 0, "zero_point_energy_meV_per_atom": 35.1, "vibrational_free_energy_meV_per_atom": {"50 K": 35, "100 K": 32, "200 K": 16, "298 K": -10, "600 K": -133, "1000 K": -356}, "vibrational_entropy_J_per_K_mol_atoms": {"50 K": 2.1, "100 K": 8.7, "200 K": 21.2, "298 K": 30.1, "600 K": 46.8, "1000 K": 59.4}, "isochoric_heat_capacity_J_per_K_mol_atoms": {"50 K": 5.3, "100 K": 14.2, "200 K": 21.2, "298 K": 23.1, "600 K": 24.5, "1000 K": 24.8}, "isochoric_specific_heat_at_298_K_J_per_g_K": 0.36, "mean_on_site_force_constant_N_per_m": {"Fe": 169, "Ge": 126}, "rms_displacement_along_one_axis_at_298_K_Å": {"Fe": 0.068, "Ge": 0.082}, "rms_displacement_along_one_axis_at_0_K_Å": {"Fe": 0.04, "Ge": 0.041}, "rms_displacement_by_axis_at_298_K_Å": {"Fe": {"c": 0.07, "perpendicular to c": 0.067}, "Ge": {"c": 0.08, "perpendicular to c": 0.082}}}, "measured": ["Measured on FeGe (cubic B20, P213): Debye temperature 390 K (single crystal, calorimetric, low-temperature specific heat).", "Measured on FeGe (cubic B20, P213): heat capacity 51.7 J/(mol K), or 25.85 J/(K·mol of atoms) (single crystal, 298 K, heat-pulse calorimetry).", "Measured on FeGe (cubic B20, P213): heat capacity 51.7 J/(mol K) (single crystal, 298 K, heat-pulse calorimetry).", "Measured on FeGe (cubic B20, P213): highest zone-centre phonon 290 cm⁻¹ (single crystal, far-infrared reflectivity).", "Measured on FeGe (cubic B20, P213): standard entropy 65.7 J/(mol K) (single crystal, 298 K, integration of measured specific heat)."], "ground_state": {"method": "r²SCAN", "program": "dft", "energy_above_hull_meV_per_atom": 58, "magnetic_order": "antiferromagnetic", "kind_of_order_is_decided_in_this_method": false}, "notes_on_the_results": {"notes": ["The zone's boundary is listed only where a wave doubles the cell. The softest mode there has 94% of its kinetic energy on Ge. Ge moves furthest.", "The spectrum has no gap wider than 6 cm⁻¹.", "The forces are those of its calculated antiferromagnetic order at 0 K.", "The remaining notes are on the crystal's structure and ground state.", "The magnetic order is undecided, since the lowest states are too close to rank with confidence."]}, "run_times": {"this_property": ["r²SCAN single point, 43 runs (spin-polarised): from 18 s (12 atoms, 864 k-points) to 9.1 min (48 atoms, 216 k-points) on 16 vCPUs (AMD EPYC), summing to 4.0 h.", "phonopy, phonon spectrum and thermal properties from given force constants (6 atoms): 3 s on 4 vCPUs (AMD EPYC).", "phonopy, phonon density of states from given force constants (6 atoms): 3 s on 4 vCPUs (AMD EPYC).", "phonopy, phonon dispersion from given force constants (6 atoms): 2 s on 4 vCPUs (AMD EPYC).", "Together these used 64 vCPU-hours."]}}